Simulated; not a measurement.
{"material": "amorphous Ti₀.₉Be₀.₁O₁.₉ on GaN", "family": "amorphous insulators on GaN and silicon carbide", "design": {"channel": "GaN", "host": "Ti", "guest": "Be", "share": 0.1, "nitrogen": 0}, "what": "one cell of amorphous Ti₀.₉Be₀.₁O₁.₉", "formula": "Be4Ti33O70", "method": "Quenched from the melt with the learned potential PET-MAD, which also gave the vibrations, and relaxed with its cell in r²SCAN (our DFT code). The gap with vibrations is from one snapshot, so its difference from the gap at rest is noisy. A gap is at Γ. It passes over one filled level for every 20 anions, and up to as many empty ones that are spread over fewer than ten atoms. The number of empty levels that are passed over is 0 in r²SCAN, 0 in HSE06, and in dielectric-dependent PBE0 0 at rest and 4 in the snapshot. So those four gaps may not all end on the same level. With no empty level passed over in each, and the same filled ones, the gaps would be 3.51, 4.74, 5.32 and 4.82 eV. Our DFT code is version 0.2.0, and VASP is version 6.6.1, in our patched build r10. PET-MAD gives forces in two ways, as the gradient of its energy and by a quicker direct prediction, which needn't agree with it. This cell was quenched with the gradient, and the glasses in the method's own check against measurements with the direct forces. The optical permittivity is from r²SCAN in VASP.", "check_against_measurements": {"summary": "Barriers for holes were compared with 18 photoemission values from three groups, mostly of simple oxides on GaN. A change of insulator within one group's values was 0.63 eV off, against 1.03 eV for predicting no change, but among the metal oxides alone it was hardly better than predicting no change. Barriers for electrons failed the same check (1.6 eV off, no better than no change), and oxynitrides, the interface's own dipole and the other properties are unchecked.", "properties": {"barrier for holes": {"bar": "missed, with an error in a change of 0.63 eV, where 0.5 was allowed and predicting no change gives 1.03", "least_change_taken_as_resolved": "0.65 eV"}}, "failed": {"barrier for electrons": "an error in a change of 1.63 eV, against a bar of 0.50 and 1.60 for predicting no change"}}, "known_limit": "Against 12 measured cases on GaN and SiC, ten of this method's conduction edges were within about 0.8 eV, as often high as low. MgO's was about 3 eV too low, and that of an oxide of Al and Ti 1.5 eV too high. So a change in the barrier for electrons between insulators was no better than predicting none.", "caveats": ["By our own rule, a cell is partly crystallised if its cations' strongest Bragg peak is over half a perfect crystal's. Glassy ones have 0.15 to 0.4 of it, and some lie between.", "The hybrid's gaps of these glasses can miss those of real films by about 2 eV either way. Silica's is 9.9 eV against a measured 8.9 (Afanas'ev and Stesmans, 2000), and MgO's barriers on GaN are 2.3 eV for holes and 0.1 for electrons, against a measured 1.2 and 2.8 (Supardan and colleagues, 2019)."], "quench_ps": 14.1, "partly_crystallised": false, "density_g_cm3": 3.103, "optical_permittivity_zz": 4.322, "gap_ev": {"r2scan": 3.513, "hse06": 4.739, "dielectric_dependent_pbe0": 5.322, "dielectric_dependent_pbe0_with_vibrations": 5.194}, "cations": {"Be": {"anions_around": 3.25, "median_bond_angstrom": 1.573}, "Ti": {"anions_around": 4.909, "median_bond_angstrom": 1.882}}, "largest_force_left_ev_angstrom": 0.053, "structure_from_learned_potential": {"lattice_angstrom": [[11.384, 0.0, 0.0], [0.0, 11.384, 0.0], [0.0, 0.0, 11.384]], "sites_fractional": [["Ti", 0.9116, 0.702, 0.6491], ["Ti", 0.7033, 0.2214, 0.2113], ["Be", 0.6968, 0.0798, 0.416], ["O", 0.7594, 0.2268, 0.8772], ["O", 0.5871, 0.3092, 0.2725], ["Ti", 0.1948, 0.8069, 0.5414], ["O", 0.9782, 0.3008, 0.5085], ["Ti", 0.1585, 0.4412, 0.2677], ["O", 0.0601, 0.7494, 0.6001], ["O", 0.6309, 0.4485, 0.9503], ["O", 0.4254, 0.8299, 0.913], ["Ti", 0.6172, 0.6961, 0.7181], ["O", 0.8347, 0.1065, 0.1269], ["Ti", 0.956, 0.647, 0.1616], ["O", 0.4636, 0.8734, 0.1612], ["O", 0.585, 0.8585, 0.716], ["O", 0.1775, 0.4153, 0.959], ["O", 0.4857, 0.489, 0.1394], ["O", 0.5547, 0.6536, 0.5748], ["Ti", 0.5225, 0.3217, 0.6039], ["O", 0.2147, 0.5579, 0.1721], ["Ti", 0.4558, 0.4043, 0.2635], ["O", 0.2953, 0.6705, 0.5077], ["O", 0.6717, 0.9837, 0.5045], ["O", 0.4148, 0.441, 0.6182], ["Ti", 0.3315, 0.1136, 0.4604], ["Ti", 0.3444, 0.6874, 0.8565], ["Ti", 0.2773, 0.5156, 0.6024], ["O", 0.3087, 0.3401, 0.2375], ["Be", 0.8955, 0.4191, 0.2826], ["Ti", 0.5025, 0.9554, 0.8307], ["O", 0.2081, 0.2079, 0.3978], ["O", 0.2648, 0.1717, 0.068], ["O", 0.852, 0.8892, 0.6706], ["O", 0.3908, 0.0539, 0.7766], ["O", 0.8077, 0.3417, 0.6726], ["Ti", 0.7127, 0.9798, 0.6529], ["O", 0.0952, 0.2989, 0.2173], ["O", 0.223, 0.1685, 0.8444], ["Ti", 0.226, 0.0449, 0.7171], ["Ti", 0.9531, 0.9186, 0.7943], ["O", 0.6689, 0.071, 0.2798], ["O", 0.0265, 0.3089, 0.7905], ["O", 0.2532, 0.8912, 0.6636], ["Ti", 0.5638, 0.7485, 0.2255], ["Ti", 0.9193, 0.4206, 0.7548], ["O", 0.7606, 0.1239, 0.6637], ["Ti", 0.5279, 0.5616, 0.0004], ["O", 0.961, 0.5517, 0.6744], ["O", 0.6414, 0.032, 0.8415], ["Ti", 0.1323, 0.3025, 0.5173], ["O", 0.4557, 0.0254, 0.9885], ["O", 0.2304, 0.8996, 0.2195], ["O", 0.4533, 0.1975, 0.52], ["O", 0.2116, 0.7101, 0.9339], ["Ti", 0.0659, 0.9102, 0.2752], ["Ti", 0.3615, 0.1478, 0.9398], ["O", 0.2844, 0.6114, 0.7278], ["O", 0.0117, 0.2134, 0.0116], ["O", 0.1123, 0.8843, 0.4229], ["O", 0.6822, 0.834, 0.2703], ["O", 0.0841, 0.081, 0.2201], ["O", 0.8382, 0.6947, 0.0482], ["Ti", 0.8934, 0.6427, 0.9148], ["O", 0.8146, 0.6847, 0.5231], ["Ti", 0.1191, 0.2767, 0.9107], ["Ti", 0.9738, 0.1916, 0.1589], ["O", 0.8225, 0.4503, 0.3968], ["O", 0.9057, 0.9353, 0.269], ["O", 0.4358, 0.7677, 0.3425], ["O", 0.4515, 0.2721, 0.9316], ["O", 0.5247, 0.6382, 0.8311], ["Ti", 0.8042, 0.3213, 0.504], ["O", 0.6428, 0.3739, 0.5233], ["Ti", 0.7574, 0.6054, 0.3963], ["Be", 0.4399, 0.8987, 0.0335], ["O", 0.8346, 0.6494, 0.2745], ["Ti", 0.23, 0.186, 0.2235], ["O", 0.3395, 0.9529, 0.4538], ["Ti", 0.3622, 0.9214, 0.2878], ["O", 0.6035, 0.6247, 0.3417], ["O", 0.4209, 0.4996, 0.3885], ["O", 0.5864, 0.6853, 0.0782], ["O", 0.8796, 0.0026, 0.9037], ["Ti", 0.1932, 0.5658, 0.0147], ["O", 0.0454, 0.7638, 0.2032], ["O", 0.5951, 0.2816, 0.7442], ["Ti", 0.6131, 0.2975, 0.9174], ["O", 0.9992, 0.4994, 0.243], ["O", 0.2196, 0.1416, 0.594], ["O", 0.8541, 0.3066, 0.2168], ["O", 0.6464, 0.2081, 0.0611], ["O", 0.0273, 0.597, 0.0131], ["O", 0.174, 0.4426, 0.4277], ["O", 0.8662, 0.4854, 0.8866], ["Be", 0.7365, 0.2353, 0.7386], ["O", 0.0772, 0.0059, 0.7584], ["O", 0.1839, 0.3923, 0.6408], ["Ti", 0.7526, 0.0749, 0.9666], ["O", 0.9713, 0.7604, 0.8253], ["O", 0.7667, 0.1965, 0.4222], ["O", 0.3589, 0.094, 0.2872], ["Ti", 0.7617, 0.9569, 0.2019], ["O", 0.3645, 0.5666, 0.9649], ["O", 0.7018, 0.9474, 0.0533], ["Ti", 0.4576, 0.6443, 0.4459], ["O", 0.7705, 0.6739, 0.7654]]}, "structure_after_r2scan": {"lattice_angstrom": [[11.309, 0.132, -0.381], [0.132, 11.443, -0.125], [-0.381, -0.125, 11.329]], "sites_fractional": [["Ti", 0.9099, 0.6997, 0.6532], ["Ti", 0.7057, 0.2195, 0.207], ["Be", 0.6915, 0.0846, 0.4184], ["O", 0.7633, 0.2235, 0.8829], ["O", 0.5919, 0.3072, 0.2719], ["Ti", 0.1887, 0.7938, 0.5477], ["O", 0.9823, 0.3059, 0.5064], ["Ti", 0.1641, 0.4413, 0.2701], ["O", 0.0516, 0.7433, 0.5981], ["O", 0.6312, 0.4445, 0.9497], ["O", 0.4199, 0.8324, 0.9139], ["Ti", 0.6104, 0.6943, 0.7261], ["O", 0.8343, 0.1044, 0.1265], ["Ti", 0.956, 0.6451, 0.1634], ["O", 0.4614, 0.8783, 0.1639], ["O", 0.5784, 0.8552, 0.7212], ["O", 0.1772, 0.4133, 0.9727], ["O", 0.4836, 0.4788, 0.1314], ["O", 0.5521, 0.6541, 0.577], ["Ti", 0.5287, 0.3365, 0.5976], ["O", 0.2203, 0.5568, 0.1799], ["Ti", 0.4586, 0.402, 0.2587], ["O", 0.2932, 0.6671, 0.4984], ["O", 0.6528, 0.9978, 0.5072], ["O", 0.4185, 0.4553, 0.6187], ["Ti", 0.3365, 0.1203, 0.4611], ["Ti", 0.3345, 0.6908, 0.8568], ["Ti", 0.2722, 0.5155, 0.598], ["O", 0.3101, 0.3378, 0.2389], ["Be", 0.8985, 0.4185, 0.2824], ["Ti", 0.4993, 0.953, 0.8321], ["O", 0.2097, 0.212, 0.3934], ["O", 0.2611, 0.1836, 0.059], ["O", 0.8387, 0.8783, 0.6711], ["O", 0.3862, 0.0519, 0.7733], ["O", 0.8152, 0.3315, 0.6739], ["Ti", 0.7023, 0.9808, 0.657], ["O", 0.0958, 0.301, 0.2125], ["O", 0.2158, 0.1594, 0.8414], ["Ti", 0.217, 0.0433, 0.7105], ["Ti", 0.9487, 0.9187, 0.7919], ["O", 0.6738, 0.0734, 0.2783], ["O", 0.0378, 0.3095, 0.7942], ["O", 0.2536, 0.8874, 0.6624], ["Ti", 0.563, 0.7512, 0.2291], ["Ti", 0.9239, 0.4187, 0.762], ["O", 0.7749, 0.1106, 0.6803], ["Ti", 0.5252, 0.5566, 0.9987], ["O", 0.9607, 0.5495, 0.6862], ["O", 0.6352, 0.0365, 0.8363], ["Ti", 0.1371, 0.3006, 0.5191], ["O", 0.4582, 0.0278, 0.9905], ["O", 0.2291, 0.8999, 0.2219], ["O", 0.4576, 0.2128, 0.5154], ["O", 0.2086, 0.7116, 0.9392], ["Ti", 0.0706, 0.9085, 0.2769], ["Ti", 0.3621, 0.1491, 0.9356], ["O", 0.27, 0.6255, 0.7178], ["O", 0.0052, 0.2121, 0.0068], ["O", 0.1209, 0.8847, 0.4286], ["O", 0.6854, 0.8371, 0.2723], ["O", 0.0874, 0.0823, 0.2146], ["O", 0.8368, 0.6952, 0.0437], ["Ti", 0.8922, 0.6432, 0.9119], ["O", 0.8094, 0.6803, 0.5238], ["Ti", 0.1233, 0.2706, 0.9249], ["Ti", 0.974, 0.1921, 0.1551], ["O", 0.825, 0.4515, 0.3918], ["O", 0.9103, 0.9376, 0.2674], ["O", 0.4364, 0.7698, 0.3429], ["O", 0.4495, 0.2701, 0.9139], ["O", 0.5192, 0.638, 0.8348], ["Ti", 0.8058, 0.3277, 0.5045], ["O", 0.6465, 0.3888, 0.521], ["Ti", 0.7601, 0.6047, 0.3889], ["Be", 0.4404, 0.9028, 0.034], ["O", 0.834, 0.6491, 0.2689], ["Ti", 0.2314, 0.1859, 0.2192], ["O", 0.3573, 0.9641, 0.4568], ["Ti", 0.3656, 0.9229, 0.2928], ["O", 0.6023, 0.6259, 0.3406], ["O", 0.4257, 0.4986, 0.3826], ["O", 0.5786, 0.6807, 0.0845], ["O", 0.8828, 0.9966, 0.9091], ["Ti", 0.1969, 0.566, 0.0199], ["O", 0.048, 0.759, 0.214], ["O", 0.6035, 0.284, 0.736], ["Ti", 0.6134, 0.2952, 0.9106], ["O", 0.0004, 0.4973, 0.2434], ["O", 0.2191, 0.1414, 0.589], ["O", 0.8547, 0.3041, 0.2186], ["O", 0.6424, 0.2069, 0.0557], ["O", 0.0308, 0.6011, 0.0166], ["O", 0.1815, 0.4438, 0.4338], ["O", 0.869, 0.4829, 0.8916], ["Be", 0.7469, 0.2301, 0.7413], ["O", 0.0678, 0.0019, 0.7421], ["O", 0.1933, 0.3899, 0.645], ["Ti", 0.7552, 0.0729, 0.9655], ["O", 0.9703, 0.7619, 0.8258], ["O", 0.7661, 0.1962, 0.4363], ["O", 0.3596, 0.0955, 0.286], ["Ti", 0.7602, 0.9547, 0.2004], ["O", 0.3603, 0.5626, 0.9564], ["O", 0.6993, 0.9467, 0.0479], ["Ti", 0.4533, 0.644, 0.444], ["O", 0.7675, 0.6699, 0.7696]]}, "run_times": ["r²SCAN and HSE06 on the channel's crystal in our DFT code (4 atoms): 11 s on 16 vCPUs (Intel Xeon).", "melt and quench of the insulator on the channel with PET-MAD, 10 runs (290 atoms): 1,353 to 1,752 s each on 16 vCPUs (AMD EPYC).", "r²SCAN relaxation of the stack in our DFT code, 10 runs (380 atoms): 423 to 1,025 s each on 16 vCPUs (Intel Xeon).", "melt, quench and vibrations of the glass with PET-MAD, on its energy's gradient, 6 runs (107 atoms): 2,519 to 2,680 s each on 4 vCPUs (Intel Xeon).", "r²SCAN relaxation of the glass in our DFT code, 6 runs (107 atoms): 161 to 912 s each on 16 vCPUs (AMD EPYC, Intel Xeon).", "levels of the glass in our DFT code, once with HSE06 and twice with dielectric-dependent PBE0, 6 runs (107 atoms): 294 to 857 s each on 16 vCPUs (AMD EPYC, Intel Xeon)."]}